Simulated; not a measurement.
{"formula": "Ni2Cu5Zn2", "space_group": "Cm", "property": "relaxed structure and formation energy", "method": {"name": "r²SCAN", "program": "dft", "known_error": "On alloys and other crystals with few anions or none in our tests, it missed measured formation enthalpies by 0.05 eV per atom and volumes by 1.5% on average. Its competing phases and elements may have used any of our builds. Put on one zero, their energies agreed within 0.13 meV per atom in nine of ten, but about one magnetic run in fifty ended in another state."}, "notes": ["A learned potential took the relaxation's first steps, and DFT finished it. No distortion of lower symmetry was looked for, except any that an order of spins or orbitals brings, so the crystal may be unstable against one.", "The hull is built from a list of measured and predicted phases of these elements, in the same method. Most of those were relaxed by a learned potential and then loosely by DFT, which in a few left the potential's cell as it was.", "In our tests the cohesive energies of 22 transition metals missed by 0.4 eV per atom on average, and a compound carries its elements' errors in proportion.", "The states at the Fermi level are averaged over about 0.1 eV.", "A label such as Ni1 counts that element's sites, in the structure's order.", "The formation energy is relative to ferromagnetic fcc Ni, fcc Cu and hcp Zn.", "Our list of phases has no other structure of this formula, so none was compared."], "structure": {"cell": {"a": 8.019, "b": 3.569, "c": 7.652, "beta": 108.59}, "sites": [["Ni", "2a", 0, 0, 0], ["Ni", "2a", 0.0017, 0, 0.3315], ["Cu", "2a", 0.0028, 0, 0.664], ["Cu", "2a", 0.3347, 0, 0.1117], ["Cu", "2a", 0.3373, 0, 0.4431], ["Cu", "2a", 0.6672, 0, 0.552], ["Cu", "2a", 0.6686, 0, 0.8904], ["Zn", "2a", 0.3373, 0, 0.7804], ["Zn", "2a", 0.6657, 0, 0.2209]], "relaxed_in": "r²SCAN", "before_relaxation": {"source": "a calculated one from the Alexandria database", "space_group": "Cm", "cell": {"a": 8.126, "b": 3.617, "c": 7.766, "beta": 108.36}, "sites": [["Ni", "2a", 0, 0, 0], ["Ni", "2a", 0.0009, 0, 0.3313], ["Cu", "2a", 0.0025, 0, 0.6639], ["Cu", "2a", 0.3347, 0, 0.1116], ["Cu", "2a", 0.3366, 0, 0.443], ["Cu", "2a", 0.6664, 0, 0.5517], ["Cu", "2a", 0.6687, 0, 0.8903], ["Zn", "2a", 0.3376, 0, 0.7805], ["Zn", "2a", 0.6653, 0, 0.2207]]}}, "values": {"formation_energy_eV_per_atom": -0.074, "energy_above_hull_meV_per_atom": 38, "cohesive_energy_eV_per_atom": 3.6, "band_gap_eV": 0.0, "states_at_fermi_level_per_eV_per_atom": 0.37, "unenhanced_sommerfeld_coefficient_mJ_per_K2_per_mol_of_atoms": 0.86, "density_g_per_cm3": 9.05, "volume_Å3_per_atom": 11.53, "magnetic_order": "none", "dimensions_of_bonding": 3, "is_polar": true, "nearest_neighbours_Å": {"Cu–Cu": 2.51, "Ni–Zn": 2.51, "Cu–Zn": 2.52}, "neighbours": {"Ni1": "4 Zn (2 at 2.51 and 2 at 2.52 Å), 7 Cu at 2.52 to 2.58 Å and 1 Ni at 2.53 Å [cuboctahedron]", "Ni2": "3 Zn (2 at 2.52 and 1 at 2.55 Å), 8 Cu (6 at 2.52, 1 at 2.54 and 1 at 2.55 Å) and 1 Ni at 2.53 Å [cuboctahedron]", "Cu1 and Cu4": "7 Cu at 2.51 to 2.59 Å, 2 Ni at 2.52 to 2.58 Å and 3 Zn at 2.53 to 2.57 Å [cuboctahedron]", "Cu2": "4 Zn (1 at 2.52 and 3 at 2.54 Å), 5 Ni (2 at 2.52, 2 at 2.53 and 1 at 2.54 Å) and 3 Cu at 2.53 Å [cuboctahedron]", "Cu3": "6 Cu at 2.51 to 2.54 Å, 3 Ni (2 at 2.52 and 1 at 2.55 Å) and 3 Zn (2 at 2.54 and 1 at 2.58 Å) [cuboctahedron]", "Cu5": "4 Zn (1 at 2.52 and 3 at 2.54 Å), 3 Ni (1 at 2.52 and 2 at 2.54 Å) and 5 Cu (2 at 2.53, 2 at 2.55 and 1 at 2.59 Å) [cuboctahedron]", "Zn1": "2 Ni at 2.51 Å and 10 Cu at 2.52 to 2.58 Å [cuboctahedron]", "Zn2": "7 Cu (1 at 2.52, 1 at 2.53 and 5 at 2.54 Å) and 5 Ni (4 at 2.52 and 1 at 2.55 Å) [cuboctahedron]"}, "shortest_distances_of_other_pairs_Å": {"Zn–Zn": 3.55}, "lowest_mixture_of_other_formulas": [{"formula": "Cu", "share_of_atoms": 0.556}, {"formula": "NiZn", "space_group": "P4/mmm", "share_of_atoms": 0.444, "formation_energy_eV_per_atom": -0.254, "structure_is_from": "the Materials Project"}], "energy_above_that_mixture_meV_per_atom": 38}, "notes_on_the_results": {"notes": ["The relaxed crystal is itself among the listed phases, one from Alexandria.", "No lower state came from starting with parallel or opposed spins."]}, "run_times": {"relaxation_and_ground_state": ["The learned potential PET-OMat, first guess at the structure, which DFT may not use (9 atoms): 10 s on 4 vCPUs (AMD EPYC).", "r²SCAN single point, 7 runs (9 atoms): from 18 s (100 k-points, spin-polarised) to 44 s (300 k-points, spin-polarised, light settings) on 4 vCPUs (AMD EPYC), summing to 3.6 min.", "r²SCAN single point, 5 runs: from 22 s (9 atoms, 864 k-points) to 52 s (18 atoms, 200 k-points, spin-polarised, light settings) on 16 vCPUs (AMD EPYC), summing to 2.8 min.", "r²SCAN relaxation (9 atoms, 384 k-points, 6 steps): 20 s on 16 vCPUs (AMD EPYC).", "r²SCAN single point with band energies (9 atoms, 480 k-points, bands at 516 k-points): 26 s on 16 vCPUs (AMD EPYC).", "Together these used 72 vCPU-minutes."]}}